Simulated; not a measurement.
{"formula": "Ag8ZnGa6", "space_group": "R-3", "property": "plasma frequency and Fermi velocity", "method": {"name": "r²SCAN", "program": "The DFT code and BoltzTraP2 26.3.1", "known_error": "In our tests on 28 metals, its plasma frequencies missed the measured ones by 13% in the median and were mostly too high, most of all in the magnets Fe and FeSn, at 1.7 and 2.6 times the measured."}, "notes": ["BoltzTraP2 interpolated the bands from 2613 irreducible k-points. The sums over the Fermi surface are at 300 K, without spin–orbit coupling. The plasma frequency is Drude's, unscreened. All electrons are taken to have one mean free path λ, which isn't calculated. Correlations that make electrons heavier are left out."], "values": {"plasma_frequency_eV": 4.39, "rms_fermi_velocity_1e5_m_per_s": 7.08, "resistivity_times_mean_free_path_1e-16_ohm_m2": 19.4, "lowest_plasma_frequency_eV": 4.07, "highest_plasma_frequency_eV": 4.54, "resistivity_times_mean_free_path_along_best_axis_1e-16_ohm_m2": 18.6, "resistivity_times_mean_free_path_along_worst_axis_1e-16_ohm_m2": 21.2}, "structure": {"cell": {"a": 7.213, "c": 17.819}, "sites": [["Ag", "6c", 0, 0, 0.2587], ["Ag", "18f", 0.0248, 0.241, 0.1247], ["Zn", "3a", 0, 0, 0], ["Ga", "18f", 0.0609, 0.8199, 0.3939]], "relaxed_in": "r²SCAN", "starting_structure": "a calculated one from the Alexandria database"}, "ground_state": {"method": "r²SCAN", "program": "dft", "energy_above_hull_meV_per_atom": 70, "magnetic_order": "none"}, "notes_on_the_results": {"notes": ["The plasma frequency is 4.54 eV in the ab plane and 4.07 along c, with a root mean square of 4.39. On their own k-mesh, these sums have 0.26 states per eV and atom at the Fermi level.", "The resistivity times λ is 18.6 × 10⁻¹⁶ Ω m² in the ab plane and 21.2 along c, with a harmonic mean of 19.4."]}, "run_times": {"this_property": ["r²SCAN single point with band energies, 11 runs (15 atoms, 6×6×6 k-mesh): from 15 s (bands at 56 k-points) to 95 s (bands at 980 k-points) on 16 vCPUs (Intel Xeon), summing to 9.0 min.", "BoltzTraP2, band interpolation and Boltzmann transport, 5 runs (15 atoms): from 4 s (4 bands, 56 irreducible k-points) to 34 s (5 bands, 2,613 irreducible k-points) on 4 vCPUs (Intel Xeon), summing to 57 s.", "Together these used 2.5 vCPU-hours."]}}